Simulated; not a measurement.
{"formula": "Ta2FeIr9", "space_group": "P4/mmm", "property": "orbital make-up of the electronic states", "method": {"name": "r²SCAN, with Löwdin's projections of the states", "program": "our DFT code", "known_error": "In our tests on 61 crystals, our DFT code and VASP agreed within 0.05 eV on a centre and 1 point on a share nine times in ten, but another choice of orbitals often changes a share by 10 to 60% of itself, and typically moves a centre by 0.1 eV, or by 0.3 for an early metal's d and 0.7 for a metal's p."}, "notes": ["Our DFT code projects the states on free atoms' orbitals, made orthogonal by Löwdin's method, and our own script averages over energy, so counts and shares are approximate.", "A shell's centre is the mean energy of the middle 80% of its filled states, over all its element's atoms, and its marks are the means around their 10% and 90% points. Its count includes its share of the bonds, so a formally empty shell has one too.", "Energies are from the Fermi level, and states are counted down to −12 eV, or −17 for Ta 5d. A shell may have gaps between its marks, so its centre is a mean and needn't be a level. Weight in a distant band can pull a mark far out, and the centre too.", "Densities of states are of both spins, and are converged to about 5%, except beside narrow peaks and in dips. Those at the Fermi level are averaged over about 0.1 eV, so beside a steep edge they take in its tail.", "The rest of the states lies in shells that aren't named, such as most elements' outer s, or in no orbital, as between the atoms. Most metals' empty p shells aren't projected on, so their neighbours' counts and shares take in part of that weight.", "These states are calculated without spin–orbit coupling, which would split Ir 5d and Ta 5d.", "The remaining notes are on the crystal's structure and ground state.", "r²SCAN puts the magnetic metals Cr, Fe and Co too low in energy beside many of their compounds, so one that has been made can seem unstable, most of all where that element is among its competing phases.", "r²SCAN can give a metal moments that are too large, or that the real one lacks, and can choose the wrong order."], "caution": "The crystal's structure or ground state is in some doubt; see the notes after the results.", "values": {"filled_shells": {"Ta 5d": {"electrons_per_atom": 3.9, "centre_eV": -3.8, "lower_mark_eV": -6.7, "upper_mark_eV": -1.1}, "Fe 3d": {"electrons_per_atom": 6.4, "centre_eV": -3.78, "lower_mark_eV": -5.9, "upper_mark_eV": -1.2}, "Ir 5d": {"electrons_per_atom": 7.9, "centre_eV": -3.51, "lower_mark_eV": -6.3, "upper_mark_eV": -0.9}}, "states_at_the_fermi_level_per_eV_per_atom": 0.53, "mean_states_per_eV_per_atom_in_ranges_from_the_fermi_level": {"−1.5 to 0 eV": 0.95, "−0.3 to 0 eV": 0.68, "0 to 0.3 eV": 0.45, "0 to 1.5 eV": 0.62}, "shares_at_the_fermi_level_percent": {"Ir 5d": 77, "Ta 5d": 7, "Fe 3d": 5, "the rest": 12}, "states_at_the_fermi_level_per_eV_per_atom_of_its_element": {"Ta 5d": 0.2, "Fe 3d": 0.31, "Ir 5d": 0.54}}, "structure": {"cell": {"a": 3.879, "c": 11.577}, "sites": [["Ta", "2g", 0, 0, 0.3285], ["Fe", "1a", 0, 0, 0], ["Ir", "1c", 0.5, 0.5, 0], ["Ir", "2e", 0, 0.5, 0.5], ["Ir", "2h", 0.5, 0.5, 0.3325], ["Ir", "4i", 0, 0.5, 0.1639]], "relaxed_in": "r²SCAN", "starting_structure": "a calculated one from the Alexandria database"}, "ground_state": {"method": "r²SCAN", "program": "our DFT code", "energy_above_hull_meV_per_atom": 14, "magnetic_order": "antiferromagnetic", "kind_of_order_is_decided_in_this_method": false}, "notes_on_the_results": {"notes": ["Within 1.5 eV of the Fermi level the density of states, per eV and atom and averaged over about 0.1 eV, is highest (1.34) at −1.35 eV. Within 1.5 eV of the Fermi level it is lowest (0.42) at +0.25 eV.", "The remaining notes are on the crystal's structure and ground state.", "The magnetic order is undecided, since the lowest states are too close to rank with confidence."]}, "run_times": {"this_property": ["Our DFT code, r²SCAN single point with density of states (24 atoms, 243 k-points, 867-point k-mesh for the density of states, spin-polarised): 95 s on 16 vCPUs (AMD EPYC)."]}}